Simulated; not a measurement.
{"formula": "Ag2InF6", "space_group": "P2_1/c", "property": "plasma frequency and Fermi velocity", "method": {"name": "r²SCAN", "program": "The DFT code and BoltzTraP2 26.3.1", "known_error": "In our tests on 28 metals, its plasma frequencies missed the measured ones by 13% in the median and were mostly too high, most of all in the magnets Fe and FeSn, at 1.7 and 2.6 times the measured."}, "notes": ["BoltzTraP2 interpolated the bands from 1458 irreducible k-points. The sums over the Fermi surface are at 300 K, without spin–orbit coupling. The plasma frequency is Drude's, unscreened. All electrons are taken to have one mean free path λ, which isn't calculated. Correlations that make electrons heavier are left out.", "These are the figures of the magnetic order that is given, and can change much with that order.", "The remaining notes are on the crystal's structure and ground state.", "Without a U, r²SCAN can turn an insulating oxide or halide with moments into a metal.", "r²SCAN can give a metal moments that are too large, or that the real one lacks, and can choose the wrong order."], "caution": "Some of these results are doubtful; see the notes after them.", "structure": {"cell": {"a": 5.787, "b": 5.429, "c": 10.761, "beta": 121.48}, "sites": [["Ag", "4e", 0.3223, 0.0689, 0.8053], ["In", "2a", 0, 0, 0], ["F", "4e", 0.0133, 0.1454, 0.1866], ["F", "4e", 0.2806, 0.7638, 0.6327], ["F", "4e", 0.3425, 0.1918, 0.0429]], "relaxed_in": "r²SCAN", "starting_structure": "a calculated one from the Alexandria database"}, "values": {"plasma_frequency_eV": 0.68, "rms_fermi_velocity_1e5_m_per_s": 1.18, "resistivity_times_mean_free_path_1e-16_ohm_m2": 133, "lowest_plasma_frequency_eV": 0.19, "highest_plasma_frequency_eV": 1.02, "resistivity_times_mean_free_path_along_best_axis_1e-16_ohm_m2": 62.7, "resistivity_times_mean_free_path_along_worst_axis_1e-16_ohm_m2": null, "spin_polarisation_of_current_percent": -100}, "ground_state": {"method": "r²SCAN", "program": "dft", "energy_above_hull_meV_per_atom": 59, "magnetic_order": "ferromagnetic", "kind_of_order_is_decided_in_this_method": false}, "notes_on_the_results": {"notes": ["The plasma frequency is 1.02 eV along b, 0.57 at 15° from the normal to the bc plane and 0.19 at 15° from c, with a root mean square of 0.68.", "The resistivity times λ is 62.7 × 10⁻¹⁶ Ω m² along b, 173 at 16° from a and 1300 at 16° from the normal to the ab plane, with a harmonic mean of 133. A product of over 999 isn't given as a value, since it is only rough, and the k-mesh's noise can make it far too low.", "The mean plasma frequency is 0.00 eV for the majority spin and 0.68 eV for the minority spin, which add in squares. In these sums the two spins have 0.00 and 0.20 states per eV and atom. With one relaxation time, the current's spin polarisation is 100%, in favour of the minority spin.", "A plasma frequency under 0.2 eV may be mostly the k-mesh's noise.", "In this method it has few carriers, whose number rests on a slight overlap of the bands, so these figures are only rough.", "The remaining notes are on the crystal's structure and ground state.", "Another structure of this formula, one from Alexandria in space group P4_2/mnm, lies 32 meV per atom below the crystal.", "The magnetic order is undecided, since the lowest states are too close to rank with confidence."]}, "run_times": {"this_property": ["r²SCAN single point with band energies, 11 runs (18 atoms, 336 k-points, spin-polarised): from 40 s (bands at 84 k-points) to 68 s (bands at 266 k-points) on 16 vCPUs, summing to 10 min.", "BoltzTraP2, band interpolation and Boltzmann transport, 4 runs (18 atoms, 7 bands): from 2 s (84 irreducible k-points) to 9 s (1,458 irreducible k-points) on 4 vCPUs (Intel Xeon), summing to 18 s.", "Together these used 2.7 vCPU-hours."]}}